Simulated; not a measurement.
{"material": "amorphous SiO₂/largely crystalline HfO₂ with an oxide layer of 75% Y and 25% Lu", "family": "dipole layers between amorphous silica and largely crystalline hafnia", "design": {"dopant": "Y", "codopant": "Lu", "share": 25}, "added_cations_1e14_per_cm2": {"Lu": 1.81, "Y": 5.44}, "method": "Learned potentials made this structure. NEP89 quenched the two films, and PET-MAD relaxed them, and then, with every mass set to 25 u, melted the middle of the stack at 5000 K, held it at 3200 K for 4.5 ps, cooled it to 1400 K in 9 ps and then to 100 K, and relaxed it. r²SCAN at 500 eV (PAW, Γ point, dipole correction) then relaxed it for up to 12 steps, towards 0.12 eV/Å. Atoms tagged 0 stayed where the potentials put them, and those tagged 2 moved as one body. The undoped stacks' and crystalline oxides' values were calculated beforehand in the DFT code, with the same PAW files. A threshold shift is the vacuum step of a blank, which is the same stack with a layer of HfO₂, less this stack's.", "check_against_measurements": "This method missed its check: for six elements, differences between mean shifts were 0.32 V off, where 0.25 was allowed and predicting no change gives 0.44. That supports a large change's direction, and not its size. The other quantities are unchecked. No measured shift was compared for Lu. Measured with Y alone, in other stacks: −0.14 V for 0.1 nm of its oxide, and −0.22 V for 0.7 nm (Zheng et al., IEEE Transactions on Electron Devices, 2022).", "limits": "There is no silicon channel, gate metal or fixed charge, and the layer was put at the interface by hand. The potentials have no explicit long-range electrostatics. PET-MAD's energies favour large dipoles more than r²SCAN's do, so it probably exaggerates differences between layers. The slab's free faces can set its gap. The melt's height is fixed by an assumed volume for each oxide, which the added thickness mostly repeats.", "note": "This is one small glass. Its step scatters from glass to glass by 0.6 to 1.2 V, depending on the layer, so only the mean of many is a prediction. A state's shares are as the DFT code divides it among the atoms, and another division would give other shares.", "zero_of_the_shifts": "The blank only adds HfO₂ to HfO₂, which should shift nothing, yet its vacuum step lies 0.26 ± 0.05 V from that of the stack with no layer, for an unknown cause. So the zero of these shifts is unsure by about that much, and those from the blank were mostly more negative than the measured ones.", "threshold_shift_of_all_cells_V": {"mean": -0.288, "standard_error": 0.077, "cells": 128, "mean_from_the_stack_with_no_layer": -0.024}, "r2SCAN": {"vacuum_step_hafnia_less_silica_eV": -0.169, "slab_gap_eV": 3.876, "highest_filled_state_shares": {"O": 0.94, "Si": 0.0, "Hf": 0.03, "Lu": 0.01, "Y": 0.02}, "lowest_empty_state_shares": {"O": 0.62, "Si": 0.1, "Hf": 0.02, "Lu": 0.01, "Y": 0.26}, "threshold_shift_V": -1.754, "largest_force_left_eV_per_angstrom": 0.085, "dopants": {"Lu": {"effective_coordination_number": 5.6, "oxygen_bond_angstrom": 2.236, "share_of_its_oxygens_on_Si": 0.22, "share_of_its_oxygens_on_Hf": 0.67}, "Y": {"effective_coordination_number": 5.37, "oxygen_bond_angstrom": 2.266, "share_of_its_oxygens_on_Si": 0.3, "share_of_its_oxygens_on_Hf": 0.67}}, "Si_O_Si_bridges": 46, "oxygens_on_one_Si": 5, "O_O_bonds": 0}, "structure_from_the_learned_potentials": {"cell_angstrom": [10.5, 10.5, 29.0], "elements": "O O O O O Si O Si O O O O Si O Si O Si O Si O O O O Si O Si Si Si O Si O O O Si O Si Si O Si Si O O Si O O Si O Si O O O O O O O Si Si O O O O Si O O O O O O Si O O Si O O O O Hf O Hf Hf Hf Hf O O O O O O O Hf O O O O O O Hf O Hf Hf O O O O O O Hf O O O O Hf O Hf O O O Hf O Hf O O O O Hf O O O O O Hf Hf Hf O O Hf Hf O O Hf O Hf Hf Hf O Lu O O O O Y O O O Y O O O Y Lu Y Y O Y", "tags": "11101000101010011001111111101001000111111101001000110011101000000100001011211122222121222121112122121111212211212121222222112212221211111211211211111111111111111111", "positions_angstrom": [[3.997, 2.043, 9.978], [2.474, 7.81, 9.912], [5.723, 6.0, 11.579], [7.817, 4.798, 7.934], [2.306, 2.779, 11.878], [1.522, 1.25, 6.183], [5.402, 3.393, 7.677], [4.64, 0.647, 6.314], [5.382, 5.63, 16.038], [2.52, 8.545, 5.363], [4.211, 4.749, 9.689], [1.077, 5.396, 6.664], [4.383, 0.534, 9.407], [9.558, 6.74, 7.895], [8.636, 4.002, 6.777], [9.336, 1.224, 9.421], [2.897, 7.666, 11.479], [3.071, 0.876, 6.069], [10.462, 2.067, 8.536], [8.084, 5.219, 11.903], [1.704, 7.913, 12.53], [7.506, 6.66, 9.715], [4.153, 8.567, 11.862], [9.734, 5.189, 11.63], [0.09, 1.29, 11.685], [1.1, 6.852, 13.614], [4.77, 10.028, 12.401], [1.106, 8.886, 6.08], [10.454, 3.836, 12.037], [4.436, 5.568, 5.682], [0.708, 10.421, 5.62], [0.77, 2.902, 9.7], [4.964, 9.688, 5.68], [10.241, 6.297, 6.475], [1.336, 2.779, 5.577], [7.769, 9.318, 12.636], [4.41, 5.162, 11.207], [4.155, 9.855, 13.998], [3.827, 2.384, 11.54], [9.07, 1.06, 11.07], [3.189, 6.058, 11.662], [9.722, 5.379, 10.021], [2.011, 4.146, 6.21], [6.36, 10.031, 12.822], [1.316, 8.785, 7.707], [4.153, 4.334, 8.161], [4.312, 1.251, 12.58], [5.995, 3.208, 6.152], [0.04, 7.7, 5.697], [4.352, 5.691, 7.302], [10.239, 6.274, 12.726], [8.675, 10.036, 11.504], [7.597, 3.036, 6.047], [9.241, 5.176, 5.808], [2.972, 10.246, 9.202], [0.812, 2.676, 11.295], [7.2, 6.491, 11.277], [9.753, 3.099, 7.518], [7.586, 7.734, 12.188], [5.626, 4.54, 5.288], [3.855, 8.33, 7.602], [4.02, 8.399, 5.972], [4.667, 7.1, 5.236], [5.421, 1.825, 5.548], [1.115, 1.322, 7.728], [5.168, 10.397, 10.652], [2.792, 3.655, 7.563], [5.012, 0.698, 7.898], [2.661, 8.774, 8.624], [3.067, 4.83, 5.168], [4.71, 3.731, 11.989], [8.626, 5.834, 8.863], [0.637, 0.357, 18.139], [2.849, 2.853, 16.002], [2.251, 2.041, 23.831], [2.461, 3.162, 19.172], [3.802, 9.772, 19.747], [8.824, 7.842, 16.603], [7.5, 8.439, 23.404], [2.249, 5.852, 22.309], [0.5, 8.44, 23.407], [0.5, 3.188, 23.406], [7.5, 6.966, 22.016], [9.361, 8.363, 19.949], [0.499, 9.69, 21.822], [9.338, 0.481, 16.321], [0.501, 1.717, 22.016], [5.751, 7.294, 23.83], [0.501, 4.44, 21.824], [5.696, 6.824, 17.839], [9.248, 9.733, 23.777], [7.184, 7.857, 18.825], [2.244, 5.558, 20.16], [3.815, 5.699, 18.137], [9.249, 2.041, 23.83], [9.275, 3.104, 19.725], [4.001, 8.438, 23.407], [7.499, 1.716, 22.016], [9.323, 1.558, 18.158], [5.749, 5.852, 22.308], [5.761, 5.651, 20.016], [3.741, 0.728, 18.355], [5.868, 3.036, 19.994], [7.472, 5.46, 17.855], [2.25, 7.292, 23.832], [0.489, 5.717, 18.208], [5.749, 0.603, 22.306], [9.25, 7.292, 23.832], [5.747, 10.498, 20.134], [2.231, 8.387, 19.958], [3.998, 4.438, 21.825], [0.553, 9.595, 19.742], [7.499, 9.689, 21.82], [2.215, 6.99, 18.519], [3.998, 9.688, 21.823], [5.968, 8.126, 16.307], [2.247, 9.734, 23.78], [2.249, 0.603, 22.307], [0.5, 6.966, 22.017], [9.25, 0.604, 22.305], [5.75, 2.043, 23.831], [5.749, 4.484, 23.782], [0.37, 2.882, 17.785], [9.108, 5.638, 20.095], [7.5, 3.188, 23.407], [4.0, 1.716, 22.017], [2.666, 7.382, 16.519], [4.0, 6.965, 22.02], [7.498, 4.439, 21.823], [2.247, 4.483, 23.783], [7.543, 4.219, 19.633], [9.25, 5.853, 22.307], [7.64, 9.514, 19.797], [0.272, 7.678, 14.728], [5.48, 0.403, 16.252], [2.139, 1.775, 17.568], [4.208, 4.262, 19.589], [9.249, 4.482, 23.78], [7.657, 2.816, 17.692], [6.608, 4.071, 16.333], [5.75, 9.734, 23.78], [0.602, 4.163, 19.509], [9.218, 6.984, 18.474], [4.0, 3.188, 23.408], [8.356, 9.097, 14.12], [4.158, 1.408, 14.942], [7.856, 4.751, 14.736], [8.044, 2.104, 11.751], [7.588, 0.174, 18.184], [2.385, 0.138, 16.086], [7.429, 9.796, 16.114], [9.296, 0.405, 20.08], [2.15, 0.376, 20.289], [0.501, 8.24, 18.092], [7.033, 3.451, 13.108], [5.041, 3.507, 17.624], [4.301, 8.313, 18.419], [5.869, 2.856, 14.798], [3.247, 5.13, 15.956], [4.023, 9.061, 16.064], [8.689, 6.905, 14.696], [0.438, 9.447, 16.234], [2.05, 5.727, 14.199], [5.789, 1.522, 18.32]]}, "structure_after_r2SCAN": {"cell_angstrom": [10.5, 10.5, 29.0], "elements": "O O O O O Si O Si O O O O Si O Si O Si O Si O O O O Si O Si Si Si O Si O O O Si O Si Si O Si Si O O Si O O Si O Si O O O O O O O Si Si O O O O Si O O O O O O Si O O Si O O O O Hf O Hf Hf Hf Hf O O O O O O O Hf O O O O O O Hf O Hf Hf O O O O O O Hf O O O O Hf O Hf O O O Hf O Hf O O O O Hf O O O O O Hf Hf Hf O O Hf Hf O O Hf O Hf Hf Hf O Lu O O O O Y O O O Y O O O Y Lu Y Y O Y", "tags": "11101000101010011001111111101001000111111101001000110011101000000100001011211122222121222121112122121111212211212121222222112212221211111211211211111111111111111111", "positions_angstrom": [[3.944, 2.048, 9.92], [2.416, 7.8, 9.884], [5.713, 5.928, 11.512], [7.817, 4.798, 7.934], [2.222, 2.562, 11.916], [1.522, 1.25, 6.183], [5.402, 3.393, 7.677], [4.64, 0.647, 6.314], [5.178, 5.712, 15.709], [2.52, 8.545, 5.363], [4.166, 4.756, 9.67], [1.077, 5.396, 6.664], [4.368, 0.541, 9.383], [9.558, 6.74, 7.895], [8.636, 4.002, 6.777], [9.31, 1.18, 9.306], [2.872, 7.665, 11.444], [3.071, 0.876, 6.069], [10.462, 2.067, 8.536], [8.06, 5.145, 11.784], [1.704, 7.937, 12.515], [7.535, 6.702, 9.699], [4.204, 8.498, 11.698], [9.712, 5.102, 11.544], [-0.061, 1.182, 11.636], [1.004, 6.812, 13.491], [4.742, 9.991, 12.277], [1.106, 8.886, 6.08], [10.385, 3.752, 12.04], [4.436, 5.568, 5.682], [0.708, 10.421, 5.62], [0.751, 2.841, 9.739], [4.964, 9.688, 5.68], [10.241, 6.297, 6.475], [1.336, 2.779, 5.577], [7.741, 9.29, 12.5], [4.35, 5.167, 11.183], [3.908, 9.87, 13.724], [3.761, 2.362, 11.484], [8.954, 0.993, 10.92], [3.14, 6.061, 11.624], [9.717, 5.252, 9.935], [2.011, 4.146, 6.21], [6.302, 9.914, 12.841], [1.316, 8.785, 7.707], [4.153, 4.334, 8.161], [4.435, 1.274, 12.439], [5.995, 3.208, 6.152], [0.04, 7.7, 5.697], [4.352, 5.691, 7.302], [10.211, 6.287, 12.496], [8.494, 9.957, 11.24], [7.597, 3.036, 6.047], [9.241, 5.176, 5.808], [2.964, 10.244, 9.201], [0.72, 2.556, 11.329], [7.186, 6.44, 11.24], [9.753, 3.099, 7.518], [7.535, 7.659, 12.207], [5.626, 4.54, 5.288], [3.855, 8.33, 7.602], [4.02, 8.399, 5.972], [4.667, 7.1, 5.236], [5.421, 1.825, 5.548], [1.115, 1.322, 7.728], [5.195, 10.382, 10.58], [2.792, 3.655, 7.563], [5.012, 0.698, 7.898], [2.661, 8.774, 8.624], [3.067, 4.83, 5.168], [4.567, 3.736, 11.945], [8.626, 5.834, 8.863], [0.308, 0.408, 17.731], [2.578, 2.863, 15.708], [1.964, 2.103, 23.435], [2.182, 3.252, 18.791], [3.523, 9.847, 19.364], [8.524, 7.961, 16.286], [7.214, 8.5, 23.008], [1.962, 5.914, 21.913], [0.214, 8.501, 23.011], [0.214, 3.25, 23.01], [7.214, 7.027, 21.62], [9.087, 8.435, 19.576], [0.213, 9.752, 21.426], [9.013, 0.652, 15.924], [0.214, 1.779, 21.62], [5.465, 7.355, 23.434], [0.214, 4.502, 21.428], [5.44, 6.91, 17.489], [8.962, 9.794, 23.381], [6.914, 7.911, 18.49], [1.922, 5.633, 19.77], [3.574, 5.8, 17.83], [8.963, 2.103, 23.434], [8.984, 3.163, 19.378], [3.714, 8.5, 23.011], [7.213, 1.778, 21.62], [9.027, 1.629, 17.806], [5.463, 5.914, 21.912], [5.502, 5.711, 19.638], [3.467, 0.802, 17.978], [5.582, 3.097, 19.623], [7.243, 5.54, 17.504], [1.963, 7.354, 23.436], [0.193, 5.772, 17.813], [5.463, 0.665, 21.91], [8.964, 7.353, 23.436], [5.472, 10.575, 19.74], [1.961, 8.458, 19.538], [3.712, 4.5, 21.429], [0.272, 9.65, 19.344], [7.213, 9.751, 21.424], [1.898, 7.034, 18.128], [3.712, 9.75, 21.427], [5.706, 8.206, 15.939], [1.961, 9.795, 23.384], [1.963, 0.665, 21.911], [0.214, 7.028, 21.621], [8.964, 0.665, 21.909], [5.464, 2.104, 23.435], [5.463, 4.546, 23.386], [0.076, 2.944, 17.447], [8.862, 5.691, 19.719], [7.214, 3.25, 23.011], [3.714, 1.778, 21.621], [2.47, 7.366, 16.166], [3.713, 7.027, 21.624], [7.211, 4.501, 21.427], [1.961, 4.545, 23.387], [7.263, 4.279, 19.285], [8.964, 5.914, 21.911], [7.357, 9.588, 19.41], [0.115, 7.574, 14.59], [5.201, 0.467, 15.934], [1.827, 1.815, 17.251], [3.936, 4.321, 19.231], [8.963, 4.543, 23.384], [7.364, 2.891, 17.38], [6.389, 4.159, 16.036], [5.464, 9.796, 23.383], [0.295, 4.242, 19.147], [8.939, 7.061, 18.126], [3.714, 3.25, 23.012], [8.491, 9.193, 13.907], [3.872, 1.444, 14.675], [7.676, 4.761, 14.478], [7.92, 2.042, 11.549], [7.304, 0.226, 17.783], [2.09, 0.174, 15.725], [7.132, 9.881, 15.717], [9.008, 0.467, 19.687], [1.849, 0.454, 19.872], [0.224, 8.307, 17.688], [6.908, 3.38, 12.936], [4.748, 3.616, 17.261], [4.08, 8.427, 18.04], [5.645, 2.906, 14.558], [3.096, 5.069, 15.726], [3.722, 9.086, 15.793], [8.536, 6.901, 14.476], [0.073, 9.578, 15.82], [1.889, 5.604, 13.981], [5.508, 1.587, 17.948]]}, "run_times": ["melt and quench of 2 cells with the learned potential PET-MAD, 64 runs (164 atoms): 2,551 to 5,134 s each on 4 vCPUs (AMD EPYC, Intel Xeon).", "r²SCAN relaxation, 128 runs (164 atoms): 140 to 786 s each on 16 vCPUs (AMD EPYC, Intel Xeon).", "HSE06 single point, 4 runs (164 atoms): 558 to 772 s each on 16 vCPUs (AMD EPYC)."]}